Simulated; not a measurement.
{"step": "C2H2* → 2 CH*", "face": "Mo₃Si(110)", "about": "Part of a network of reactions for the thermal atomic layer deposition of Mo3Si on itself. The slab was cut from the crystal at rev-vdW-DF2's lattice (a = 4.891 Å), and is 6.7 Å thick, with its lowest 44% of atoms held and Si outermost. In rev-vdW-DF2 it had the lowest surface energy of 15 endings of 5 low-index faces that aren't polar, each in its smallest cell, at chemical potentials midway between those of the film's equilibria with its two neighbouring solids. In rev-vdW-DF2's tests of this slab with Cl, CO and an adatom, a finer k-mesh than the energies' moved an energy of adsorption by up to 0.008 eV (0.5%), a wider cell (where the site was the same) by 0.005 eV (0.3%), and more held layers by 0.05 eV (3.1%), where the percentages are of those energies' mean size.", "method": "Plane-wave PAW DFT in our DFT code. rev-vdW-DF2 made the structures and vibrations, from starts that learned potentials proposed, and r²SCAN+rVV10, optB88-vdW and RPBE are single points on those structures. optB88-vdW is close kin to rev-vdW-DF2, so their agreement shows little, and RPBE has no dispersion, so it binds large fragments too weakly. A star marks what is adsorbed. Each fragment is alone in its cell on a clean face, where a film that grows is crowded and rough. Energies are electronic, with no zero-point energy unless they say so. The slab is Mo48Si24, with its lowest 32 atoms held, in a cell of 1.35 nm² by 22.5 Å, with a dipole correction. Its k-mesh is 2×2 shifted for structures and 3×3 shifted for energies, which are extrapolated from a Gaussian smearing of 0.2 eV. Each energy had a search for lower electronic states. rev-vdW-DF2's also tested for a magnet, and the other methods have spin only where it found one. Wavenumbers are with the slab held still, so by the reduced mass the stretch of a bond to one of its atoms is too low, by up to about half where that atom is much the lighter. Reactants and products are each at their lowest found, and apart, from runs that aren't among those timed here. Free molecules and solids were relaxed in rev-vdW-DF2 too, in cells and meshes of their own, and each method has one cutoff for them and the slab. Atoms count as bonded within 1.22 times the sum of their covalent radii plus 0.1 Å, and hollows of different stacking aren't told apart.", "search": "The learned potential PET-MAD began 18 scans and 40 guesses with the bonds half made, and refined the lowest, which it also tried at 24 other places. Another learned potential climbed from 32 copies of the lowest tops. DFT tried 2 of the lowest paths, and a lower one may exist. Moves between sites and conformers are taken to be faster than the step. One calculator jumped between all these structures, which is the likely cause of any warning on its trajectory's energy.", "known_errors": ["Against 15 barriers of small molecules on Ru, Rh, Ir and NiAl, derived from measurements (three are those of functionals that match molecular beams, one of them RPBE), the mean absolute error was 0.41 eV (46% of the mean size) in rev-vdW-DF2, 0.50 (55%) in r²SCAN+rVV10, 0.35 (39%) in optB88-vdW and 0.16 (18%) in RPBE. On average rev-vdW-DF2 put the 7 from the gas 0.56 eV (77%) too low, the 5 splittings on the surface 0.29 eV (31%) too low and the 3 recombinations 0.28 eV (22%) too high. In rev-vdW-DF2, 29 differences between them of over 0.2 eV (0.87 on average) were 58% off, and 86% had the right sign. So rev-vdW-DF2 missed our pass mark (0.2 eV and 25%, with differences under 50% off and 85% right in sign). RPBE met it. Trends between faces are barely tested. No measured case had a halogen, a precursor or a large ligand, or was on Mo or a silicide.", "A random 162 steps were searched again on PET-MAD alone, about three times as hard and from another seed. In rev-vdW-DF2 its top was over 0.1 eV lower (about 14% of a typical barrier) in 24, and that much higher in 11. Only 10 of the lower ones were converged saddles that lead to the products, and those were at most 0.5 eV lower.", "As a test of the program alone, VASP made r²SCAN+rVV10 single points on the same structures for 1099 steps of smaller fragments without spin. Its barriers differed from our DFT code's by a mean 0.004 eV (0.6% of their mean size), and by at most 0.03."], "outcome": "The top is a saddle that was converged on DFT's forces, with a negative curvature along its mode. DFT relaxations from its two sides gave the structures before and after it. Those could stop at 0.05 eV/Å, so either may be a shelf and no true minimum.", "top_above_the_reactants_eV": {"rev-vdW-DF2": 0.96, "r²SCAN+rVV10": 1.06, "optB88-vdW": 1.02, "RPBE": 1.04, "range": "0.10 eV, 10% of their mean size (0.10 eV without RPBE)"}, "top_above_the_free_molecule_eV": {"rev-vdW-DF2": -1.34, "r²SCAN+rVV10": -1.35, "optB88-vdW": -1.18, "RPBE": -0.61, "range": "0.74 eV, 66% of their mean size (0.17 eV without RPBE)", "signs": "agree"}, "reaction_energy_eV": {"rev-vdW-DF2": 0.38, "r²SCAN+rVV10": 0.45, "optB88-vdW": 0.4, "RPBE": 0.45, "range": "0.07 eV, 17% of their mean size (0.07 eV without RPBE)", "signs": "agree"}, "rates": {"about": "By transition-state theory, at kT/h over the highest in free energy of the top and the two sides, with no tunnelling, diffusion or count of equivalent paths. Where two fragments meet, a constant is per site, and is to be multiplied by both coverages. The adsorbate's atoms vibrate harmonically on a rigid slab, with imaginary modes and those under 50 cm⁻¹ raised to that, which understates the entropy of what is loosely bound.", "°C": [200, 300, 400], "forward": {"rev-vdW-DF2_zero_point_change_to_the_top_eV": -0.09, "rev-vdW-DF2_prefactor_over_the_top_at_300_°C_per_s": "1.7e+13", "log10_rate_constant_per_s": {"rev-vdW-DF2": [3.9, 5.6, 6.8], "r²SCAN+rVV10": [2.8, 4.7, 6.0], "optB88-vdW": [3.3, 5.1, 6.4], "RPBE": [3.1, 4.9, 6.2], "range": [1.1, 0.9, 0.8], "range_without_RPBE": [1.1, 0.9, 0.8]}}, "backward": {"rev-vdW-DF2_zero_point_change_to_the_top_eV": 0.0, "rev-vdW-DF2_prefactor_over_the_top_at_300_°C_per_s": "9.3e+12", "log10_rate_constant_per_s": {"rev-vdW-DF2": [6.7, 7.8, 8.6], "r²SCAN+rVV10": [6.4, 7.6, 8.4], "optB88-vdW": [6.4, 7.6, 8.4], "RPBE": [6.7, 7.8, 8.6], "range": [0.3, 0.2, 0.2], "range_without_RPBE": [0.3, 0.2, 0.2]}}, "from_the_gas": {"about": "Of an ideal gas that is trapped at every collision, and then either leaves or takes this step, on 15 sites a nm².", "collisions_per_site_and_s_at_10_Pa": [16000.0, 14000.0, 13000.0], "log10_chance_per_collision": {"rev-vdW-DF2": [0.0, 0.0, 0.0], "r²SCAN+rVV10": [0.0, 0.0, 0.0], "optB88-vdW": [0.0, 0.0, 0.0], "RPBE": [0.0, 0.0, 0.0], "range": [0.0, 0.0, 0.0], "range_without_RPBE": [0.0, 0.0, 0.0]}}}, "in_rev-vdW-DF2": {"apart": {"C2H2*": "C to 1 Mo and 1 Si; C to 2 Mo", "CH*": "C to 2 Mo and 1 Si"}, "along_the_path": {"before": {"eV_against_the_top_on_the_structures_mesh": -0.72, "parting_C1–C3_Å": 1.48, "bonded": "C to 2 Mo and 1 Si (×2)"}, "top": {"eV_against_the_top_on_the_structures_mesh": 0.0, "parting_C1–C3_Å": 2.16, "bonded": "C to 2 Mo and 1 Si (×2)"}, "after": {"eV_against_the_top_on_the_structures_mesh": -0.6, "parting_C1–C3_Å": 2.87, "bonded": "C to 2 Mo and 1 Si (×2)"}}, "at_the_top": {"bonds_to_the_slab_Å": {"C1–Si(s)": [2.0], "C1–Mo(s)": [2.09, 2.23], "C3–Si(s)": [2.02], "C3–Mo(s)": [2.08, 2.22]}, "own_bonds_Å": {"C1–H2": 1.09, "C3–H4": 1.09}, "bader_charge_e": -1.87, "bader_charges_e": {"C1": -1.02, "H2": 0.08, "C3": -1.0, "H4": 0.08}, "work_function_eV": {"clean": 4.7, "with_it": 4.5}, "d_band_centre_of_the_bonded_atoms_when_clean_eV": -0.28, "largest_move_of_a_slab_atom_Å": 0.18, "wavenumbers_cm-1": "286i 127 314 325 548 573 733 742 842 872 3051 3057", "structure_Å": "C1 0.00 0.00 0.94; H2 -0.15 -0.08 2.03; C3 1.75 -1.26 0.94; H4 1.72 -1.42 2.02; Mo(s) 0.11 -1.71 -0.49; Mo(s) -0.71 1.26 -0.56; Si(s) 1.71 0.56 0.08; Mo(s) 3.18 -1.49 -0.56"}}, "notes": ["No barrier was sought between the gas and its adsorbed state."], "run_times": ["a search for a fragment's poses with the learned potential PET-MAD (76 atoms): 136 s on 16 vCPUs (AMD EPYC).", "a search for a step's saddles with the learned potential PET-MAD (76 atoms): 797 s on 16 vCPUs (Intel Xeon).", "rev-vdW-DF2 search for a saddle and its ends in our DFT code, with the learned potential PET-MAD choosing the steps, 2 runs (76 atoms): 331 to 511 s each on 16 vCPUs (AMD EPYC, Intel Xeon).", "rev-vdW-DF2 relaxation of a slab in our DFT code (72 atoms): 31 s on 16 vCPUs (AMD EPYC).", "rev-vdW-DF2 single point on a slab in our DFT code, with a search for lower electronic states, 3 runs (72 to 76 atoms): 19 to 396 s each on 16 vCPUs (AMD EPYC, Intel Xeon).", "r²SCAN+rVV10 single point on a slab in our DFT code, with a search for lower electronic states, 2 runs (72 to 76 atoms): 95 to 272 s each on 16 vCPUs (AMD EPYC, Intel Xeon).", "optB88-vdW single point on a slab in our DFT code, with a search for lower electronic states, 2 runs (72 to 76 atoms): 30 to 61 s each on 16 vCPUs (AMD EPYC).", "RPBE single point on a slab in our DFT code, with a search for lower electronic states, 2 runs (72 to 76 atoms): 39 to 51 s each on 16 vCPUs (AMD EPYC).", "searches for saddles and their ends with a learned potential, and not DFT (76 atoms): 15 s on one shared H100.", "rev-vdW-DF2 force constants of an adsorbate by finite differences in our DFT code (76 atoms): 487 s on 16 vCPUs (Intel Xeon)."]}